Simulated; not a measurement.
{"formula": "BaMg2Ga2N4", "space_group": "Cm", "property": "band gap", "method": {"name": "HSE06, without phonons or spin–orbit coupling, but for the values that name the coupling", "program": "our DFT code", "known_error": "In our tests on 150 semiconductors to which it gave 1 to 4 eV, HSE06 missed the measured gap by 0.3 eV on average, and was up to about 1 eV too narrow in ionic ones."}, "structure": {"cell": {"a": 11.835, "b": 3.412, "c": 8.397, "beta": 134.81}, "sites": [["Ba", "2a", 0, 0, 0], ["Mg", "2a", 0.1766, 0, 0.5504], ["Mg", "2a", 0.636, 0, 0.8142], ["Ga", "2a", 0.3692, 0, 0.1799], ["Ga", "2a", 0.813, 0, 0.4547], ["N", "2a", 0.2498, 0, 0.8574], ["N", "2a", 0.3962, 0, 0.6272], ["N", "2a", 0.5958, 0, 0.3595], ["N", "2a", 0.7859, 0, 0.1969]], "relaxed_in": "r²SCAN", "starting_structure": "a calculated one, made by putting other elements into a structure from the Materials Project or the Crystallography Open Database and relaxing it with the learned potential PET-OMat"}, "values": {"band_gap_eV": 3.15, "gap_type": "direct", "valence_top_at": "Γ", "conduction_bottom_at": "Γ", "least_direct_gap_eV": 3.15, "band_gap_with_spin_orbit_eV": 3.13}, "ground_state": {"method": "r²SCAN", "program": "our DFT code", "energy_above_hull_meV_per_atom": 0, "band_gap_eV": 2.49, "magnetic_order": "none"}, "repeats": [{"of": "relaxation and ground state", "report": ["VASP relaxed BaMg₂Ga₂N₄ again in r²SCAN, from our DFT code's structure but with its own starting spins, with VASP's own PAW files and energies of the elements. Our DFT code's values are in brackets.", "It has space group Cm, with a = 11.840 Å (11.835 Å), b = 3.414 Å (3.412 Å), c = 8.398 Å (8.397 Å), β = 134.84° (134.81°), and no atom shifted by more than 0.007 Å within the cell.", "Formation energy: −0.794 eV per atom (−0.796).", "Volume: 13.37 Å³ per atom (13.36).", "Gap in HSE06: 3.13 eV (3.15).", "Gap in r²SCAN: 2.47 eV (2.49).", "For the gap, VASP ran HSE06 on a coarse k-mesh. Its gap is corrected by the change in our DFT code's from that mesh to the ground state's, which is −0.01 eV."], "run_times": {"this_calculation": ["The learned potential PET-OMat, finite-difference Hessian to precondition DFT's relaxation (9 atoms): 10 s on 4 vCPUs (Intel Xeon).", "Our DFT code, HSE06 single point with band energies (9 atoms, 24 k-points, bands at 1 k-point): 13 s on 16 vCPUs (AMD EPYC)."]}}, {"of": "a study of the band edges with spin–orbit coupling", "report": ["VASP calculated the crystal again in r²SCAN with spin–orbit coupling, self-consistently and with no atom moved. VASP's levels were taken at the k-points of our DFT code's edges. The bands without the coupling are our DFT code's, and so is the finding of which levels have opposed spins.", "Band gap with the coupling: 2.47 eV, direct, at Γ.", "Without the coupling, the valence edge at Γ has three levels within 6.5 meV. With it, the second pair of levels there lies 5.1 meV lower than the first, and the third 55 meV lower. That fits one threefold level which the crystal field has split, with a split-off energy of 53 meV, though the levels' orbitals weren't examined.", "Without the coupling, the conduction edge isn't a threefold level that lies clear of the other bands, so it gets no split-off energy.", "Spins at the valence edge: the band's two branches lie within 1 meV of each other. Near Γ they part by 2αk, with a linear coefficient α of 0.16 eV Å along [1 0 −1] and next to nothing across it.", "Spins at the conduction edge: the band's two branches lie within 1 meV of each other. Near Γ they part by 2αk, with a linear coefficient α of 0.05 eV Å roughly across [1 0 −3] and next to nothing along it."]}], "notes_on_the_results": {"notes": ["The gap with spin–orbit coupling is HSE06's, less the 0.02 eV that the coupling takes from the gap in r²SCAN on this structure."]}, "run_times": {"this_property": ["Our DFT code, HSE06 single point with band energies (9 atoms, 81 k-points, bands at 4 k-points): 14 s on 16 vCPUs (AMD EPYC).", "Our DFT code, r²SCAN+SOC single point with band energies (9 atoms, 81 k-points, with a search for the band edges over many further k-points): 21 s on 16 vCPUs (AMD EPYC).", "Together these used 9.3 vCPU-minutes.", "Of these, the runs added for a study of the band edges with spin–orbit coupling (methods run: r²SCAN+SOC) used 5.6 vCPU-minutes.", "A calculation may also rest on runs that weren't added for it."]}}